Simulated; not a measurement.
{"material": "amorphous Lu₀.₈Nb₀.₂O₁.₇ on Ge", "family": "amorphous insulators on silicon, germanium and other cubic channels", "design": {"channel": "Ge", "host": "Lu", "guest": "Nb", "share": 0.2, "nitrogen": 0}, "what": "one periodic stack of amorphous Lu₀.₈Nb₀.₂O₁.₇ and Ge(001), with two interfaces", "formula": "Lu35Nb9Ge88O91", "method": "A stack is periodic, with two abrupt interfaces on Ge(001), and has no native oxide, interlayer, hydrogen or fixed charge. The insulator has just enough extra anions to take the electrons of the faces' cut bonds. The insulator was melted and quenched between the faces by the learned potential PET-MAD, with every mass set to 25 u, under restraints that keep the channel whole, its back bonds free of anions, the anions apart and the film unpolarised. Then r²SCAN relaxed it for up to about eight steps at one k-point, with the channel's inner planes held, and lined up the two sides by the potentials at their atoms. The insulator's edges are medians over 6 cells of the glass alone, which PET-MAD quenched and r²SCAN relaxed. They are from PBE0 with 1/ε∞ of exact exchange, in one snapshot of PET-MAD's zero-point and 300 K vibrations. The channel's edges are HSE06's at r²SCAN's lattice, with the valence edge raised as spin–orbit coupling raises r²SCAN's. The code is our DFT code, but for the channel's lattice and spin–orbit shift and the glass's ε∞, which are VASP's.", "check_against_measurements": {"summary": "This method failed its check, against internal photoemission from one group on 12 channels and photoemission from seven groups on silicon. Between channels, a change in the insulator's conduction edge over the channel's valence edge was 0.68 eV off (root mean square), where 0.5 was allowed and predicting no change gives 0.70. A change of insulator was 0.69 eV off for electrons, against 0.64, and 0.87 for holes, against 0.92. Without silica, both were about twice as far off as predicting no change. Against internal photoemission, the conduction edges of insulators other than silica lay 0.5 eV too low on silicon, on average, and 0.5 eV too high on germanium. Barriers for holes were 0.7 eV too high on average, and Al₂O₃'s and HfO₂'s on silicon 0.9 to 2.3 eV too high. Nine of the alloy channels weren't compared, SiGe among them. The channel's gap, which the barrier for electrons subtracts, is unchecked, as are the density, the permittivity and the bonds.", "properties": {}}, "caveats": ["The potential feels no long-range field, and it sets where the ions near the interface end up, and so the interface's dipole. Melting eight pairs again in r²SCAN moved their mean barriers by up to 0.7 eV, and the standard errors leave that out.", "A stack has a gap if r²SCAN gives it over 0.3 eV at its one k-point. The others are averaged in, and the mean is unsound if they are the majority.", "By our own rule, a cell is partly crystallised if its cations' strongest Bragg peak is over half a perfect crystal's. Glassy ones have 0.15 to 0.4 of it, and some lie between.", "The hybrid's gaps of these glasses can miss those of real films by about 2 eV either way. Silica's is 9.9 eV against a measured 8.9 (Afanas'ev and Stesmans, 2000)."], "this_stack": {"electron_barrier_ev": 2.291, "hole_barrier_ev": 2.54, "r2scan_gap_at_one_k_point_ev": 0.918}, "mean_of_all_stacks": {"electron_barrier_ev": 2.109, "hole_barrier_ev": 2.72, "percent_with_a_gap": 80.0}, "partly_crystallised": false, "strongest_bragg_peak_of_the_cations": 0.387, "mean_atom_of_the_channel_faces": {"bonds_to_insulator_anions": 2.062, "bonds_to_insulator_cations": 0.0, "bonds_along_the_face": 0.0, "share_with_under_four_bonds": 0.0}, "largest_force_left_ev_angstrom": 0.114, "quench_ps": 14.4, "structure_from_learned_potential": {"lattice_angstrom": [[11.361, 0.0, 0.0], [0.0, 11.361, 0.0], [0.0, 0.0, 30.791]], "sites_fractional": [["Ge", 0.9743, 0.9867, 0.4676], ["Ge", 0.2811, 0.2811, 0.4691], ["Ge", 0.0139, 0.5103, 0.4623], ["Ge", 0.2259, 0.7288, 0.4683], ["Ge", 0.5033, 0.0153, 0.459], ["Ge", 0.716, 0.2281, 0.466], ["Ge", 0.4823, 0.4799, 0.4528], ["Ge", 0.7668, 0.7644, 0.4654], ["Ge", 0.1319, 0.3741, 0.4188], ["Ge", 0.371, 0.1354, 0.4165], ["Ge", 0.1182, 0.8747, 0.4214], ["Ge", 0.3645, 0.6281, 0.4159], ["Ge", 0.6235, 0.3648, 0.4127], ["Ge", 0.8676, 0.1246, 0.4197], ["Ge", 0.6247, 0.8742, 0.4177], ["Ge", 0.8777, 0.6264, 0.4172], ["Ge", 0.9994, 0.249, 0.3731], ["Ge", 0.2463, 0.9997, 0.373], ["Ge", 0.001, 0.752, 0.3705], ["Ge", 0.2473, 0.4989, 0.3693], ["Ge", 0.4966, 0.2471, 0.3673], ["Ge", 0.749, 0.9995, 0.3706], ["Ge", 0.4986, 0.7501, 0.3712], ["Ge", 0.7506, 0.5001, 0.3709], ["Ge", 0.125, 0.125, 0.3228], ["Ge", 0.375, 0.375, 0.3228], ["Ge", 0.125, 0.625, 0.3228], ["Ge", 0.375, 0.875, 0.3228], ["Ge", 0.625, 0.125, 0.3228], ["Ge", 0.875, 0.375, 0.3228], ["Ge", 0.625, 0.625, 0.3228], ["Ge", 0.875, 0.875, 0.3228], ["Ge", 0.0, 0.0, 0.2767], ["Ge", 0.25, 0.25, 0.2767], ["Ge", 0.0, 0.5, 0.2767], ["Ge", 0.25, 0.75, 0.2767], ["Ge", 0.5, 0.0, 0.2767], ["Ge", 0.75, 0.25, 0.2767], ["Ge", 0.5, 0.5, 0.2767], ["Ge", 0.75, 0.75, 0.2767], ["Ge", 0.125, 0.375, 0.2306], ["Ge", 0.375, 0.125, 0.2306], ["Ge", 0.125, 0.875, 0.2306], ["Ge", 0.375, 0.625, 0.2306], ["Ge", 0.625, 0.375, 0.2306], ["Ge", 0.875, 0.125, 0.2306], ["Ge", 0.625, 0.875, 0.2306], ["Ge", 0.875, 0.625, 0.2306], ["Ge", 0.0, 0.25, 0.1845], ["Ge", 0.25, 0.0, 0.1845], ["Ge", 0.0, 0.75, 0.1845], ["Ge", 0.25, 0.5, 0.1845], ["Ge", 0.5, 0.25, 0.1845], ["Ge", 0.75, 0.0, 0.1845], ["Ge", 0.5, 0.75, 0.1845], ["Ge", 0.75, 0.5, 0.1845], ["Ge", 0.125, 0.125, 0.1384], ["Ge", 0.375, 0.375, 0.1384], ["Ge", 0.125, 0.625, 0.1384], ["Ge", 0.375, 0.875, 0.1384], ["Ge", 0.625, 0.125, 0.1384], ["Ge", 0.875, 0.375, 0.1384], ["Ge", 0.625, 0.625, 0.1384], ["Ge", 0.875, 0.875, 0.1384], ["Ge", 0.9997, 0.9982, 0.0912], ["Ge", 0.2478, 0.2517, 0.0909], ["Ge", 0.991, 0.5097, 0.0915], ["Ge", 0.2484, 0.749, 0.0914], ["Ge", 0.4964, 0.0057, 0.0908], ["Ge", 0.7497, 0.2492, 0.0942], ["Ge", 0.4976, 0.504, 0.092], ["Ge", 0.7504, 0.7541, 0.0875], ["Ge", 0.115, 0.379, 0.0493], ["Ge", 0.3681, 0.1258, 0.0428], ["Ge", 0.1245, 0.8737, 0.0446], ["Ge", 0.371, 0.6226, 0.0443], ["Ge", 0.6307, 0.3813, 0.0504], ["Ge", 0.8582, 0.1125, 0.0482], ["Ge", 0.6236, 0.8875, 0.0426], ["Ge", 0.8788, 0.6359, 0.0374], ["Ge", 0.9741, 0.2532, 0.0088], ["Ge", 0.2632, 0.9752, 0.996], ["Ge", 0.0284, 0.7477, 0.9891], ["Ge", 0.2199, 0.5167, 0.0004], ["Ge", 0.5115, 0.2545, 0.0058], ["Ge", 0.7244, 0.0293, 0.9907], ["Ge", 0.4791, 0.7732, 0.003], ["Ge", 0.768, 0.4749, 0.9994], ["O", 0.2535, 0.7315, 0.6119], ["O", 0.3291, 0.8692, 0.884], ["Lu", 0.5338, 0.42, 0.8046], ["Lu", 0.83, 0.2458, 0.8321], ["O", 0.3492, 0.1486, 0.9105], ["O", 0.033, 0.0514, 0.5132], ["O", 0.6082, 0.1157, 0.4867], ["O", 0.225, 0.4764, 0.5822], ["Lu", 0.1216, 0.8731, 0.6276], ["O", 0.4223, 0.5433, 0.9119], ["O", 0.97, 0.3523, 0.7886], ["Nb", 0.5714, 0.6226, 0.9067], ["O", 0.4853, 0.2937, 0.8604], ["O", 0.2394, 0.5044, 0.674], ["O", 0.4503, 0.6681, 0.6584], ["O", 0.0379, 0.8076, 0.8118], ["O", 0.4213, 0.2629, 0.7733], ["O", 0.755, 0.8033, 0.6167], ["O", 0.9439, 0.5505, 0.9321], ["O", 0.678, 0.2837, 0.7914], ["Lu", 0.0611, 0.4868, 0.8319], ["O", 0.9915, 0.4448, 0.6997], ["Lu", 0.8787, 0.6532, 0.6173], ["O", 0.3499, 0.5091, 0.8303], ["Lu", 0.8051, 0.5244, 0.7196], ["O", 0.4257, 0.4965, 0.7489], ["O", 0.8168, 0.0168, 0.9447], ["O", 0.7374, 0.2811, 0.5186], ["O", 0.6442, 0.511, 0.8583], ["O", 0.9675, 0.2062, 0.6947], ["O", 0.0261, 0.2044, 0.9564], ["O", 0.7539, 0.075, 0.6851], ["Nb", 0.2823, 0.6617, 0.669], ["Lu", 0.0148, 0.7319, 0.7456], ["O", 0.558, 0.7023, 0.9614], ["O", 0.6133, 0.9746, 0.8292], ["O", 0.7331, 0.282, 0.6072], ["O", 0.8589, 0.6512, 0.7662], ["O", 0.8296, 0.8696, 0.8554], ["O", 0.6252, 0.8337, 0.6949], ["O", 0.113, 0.0753, 0.7697], ["O", 0.4075, 0.9514, 0.4956], ["O", 0.1546, 0.3653, 0.8728], ["O", 0.8955, 0.696, 0.6837], ["Lu", 0.3686, 0.3475, 0.5809], ["Lu", 0.3401, 0.3697, 0.8973], ["O", 0.2426, 0.2455, 0.5223], ["O", 0.231, 0.9896, 0.5828], ["Lu", 0.0008, 0.0313, 0.9242], ["O", 0.3581, 0.0584, 0.8292], ["O", 0.5111, 0.7277, 0.869], ["Lu", 0.762, 0.8922, 0.5567], ["O", 0.9907, 0.2547, 0.5924], ["Nb", 0.7243, 0.9938, 0.8754], ["Lu", 0.9802, 0.9838, 0.8077], ["Lu", 0.3318, 0.094, 0.6339], ["O", 0.8915, 0.0853, 0.8641], ["Lu", 0.3863, 0.8824, 0.5567], ["O", 0.1151, 0.618, 0.4875], ["O", 0.9373, 0.9048, 0.7379], ["Lu", 0.5645, 0.8001, 0.6291], ["O", 0.4053, 0.9545, 0.7561], ["Lu", 0.1453, 0.634, 0.5618], ["O", 0.7409, 0.3317, 0.7038], ["O", 0.3438, 0.6948, 0.7295], ["O", 0.3129, 0.7328, 0.8121], ["O", 0.374, 0.8713, 0.9793], ["Lu", 0.9794, 0.7444, 0.8725], ["Lu", 0.2974, 0.1091, 0.7599], ["Nb", 0.8172, 0.5196, 0.8976], ["Lu", 0.8616, 0.1483, 0.6294], ["O", 0.5743, 0.7479, 0.7821], ["O", 0.6056, 0.9872, 0.9167], ["Lu", 0.5122, 0.9898, 0.7043], ["O", 0.6747, 0.5683, 0.6741], ["O", 0.4556, 0.3678, 0.6487], ["Lu", 0.4581, 0.8638, 0.8141], ["Lu", 0.538, 0.1739, 0.9146], ["O", 0.5271, 0.4642, 0.572], ["Lu", 0.3725, 0.3416, 0.7083], ["O", 0.5119, 0.7134, 0.5675], ["O", 0.949, 0.4428, 0.506], ["O", 0.8959, 0.5866, 0.846], ["O", 0.4574, 0.1794, 0.5848], ["O", 0.893, 0.3711, 0.88], ["O", 0.3933, 0.3865, 0.4869], ["Lu", 0.0438, 0.0357, 0.7067], ["Nb", 0.7414, 0.1857, 0.7328], ["O", 0.7013, 0.4879, 0.9466], ["Lu", 0.6274, 0.1461, 0.5609], ["O", 0.9559, 0.9731, 0.6469], ["O", 0.2678, 0.7531, 0.5227], ["Lu", 0.1285, 0.1444, 0.5603], ["O", 0.7418, 0.6753, 0.8976], ["O", 0.1419, 0.5632, 0.7734], ["O", 0.1456, 0.6445, 0.9787], ["O", 0.577, 0.5577, 0.4886], ["O", 0.192, 0.2947, 0.7299], ["O", 0.6583, 0.5319, 0.7659], ["Nb", 0.3034, 0.5953, 0.7788], ["Lu", 0.7207, 0.6621, 0.8122], ["Nb", 0.6057, 0.5928, 0.5473], ["O", 0.2225, 0.4268, 0.9537], ["O", 0.0133, 0.7533, 0.5874], ["O", 0.6254, 0.1547, 0.9809], ["O", 0.6823, 0.1646, 0.8681], ["O", 0.1946, 0.0057, 0.673], ["O", 0.7934, 0.0628, 0.5758], ["Lu", 0.6267, 0.4187, 0.6351], ["O", 0.7249, 0.7211, 0.5189], ["Lu", 0.5413, 0.1547, 0.8118], ["O", 0.1136, 0.0192, 0.8664], ["Nb", 0.274, 0.0211, 0.8821], ["O", 0.9829, 0.5049, 0.5993], ["Lu", 0.8137, 0.8713, 0.6832], ["Nb", 0.0316, 0.3191, 0.733], ["Lu", 0.0483, 0.3799, 0.9277], ["O", 0.47, 0.3152, 0.9559], ["O", 0.8588, 0.8854, 0.4884], ["O", 0.2268, 0.2471, 0.6153], ["O", 0.5851, 0.9408, 0.5647], ["Lu", 0.5471, 0.6529, 0.7222], ["O", 0.1893, 0.0048, 0.9469], ["O", 0.7419, 0.54, 0.5808], ["Lu", 0.3064, 0.6765, 0.8783], ["O", 0.446, 0.9388, 0.6394], ["O", 0.6035, 0.1064, 0.7471], ["O", 0.8821, 0.3682, 0.9853], ["Lu", 0.8643, 0.3805, 0.5618], ["O", 0.13, 0.6269, 0.872], ["O", 0.1453, 0.7518, 0.6872], ["O", 0.0028, 0.8246, 0.9395], ["O", 0.3895, 0.1471, 0.6974], ["Lu", 0.1126, 0.3974, 0.6285], ["O", 0.8579, 0.136, 0.773]]}, "structure_after_r2scan": {"lattice_angstrom": [[11.361, 0.0, 0.0], [0.0, 11.361, 0.0], [0.0, 0.0, 30.791]], "sites_fractional": [["Ge", 0.9795, 0.9865, 0.4653], ["Ge", 0.284, 0.2781, 0.4661], ["Ge", 0.0163, 0.5093, 0.4605], ["Ge", 0.2285, 0.7251, 0.4664], ["Ge", 0.5096, 0.0124, 0.4573], ["Ge", 0.7205, 0.2262, 0.4642], ["Ge", 0.483, 0.4788, 0.4506], ["Ge", 0.7724, 0.7653, 0.4628], ["Ge", 0.1332, 0.3732, 0.4178], ["Ge", 0.3765, 0.1322, 0.4155], ["Ge", 0.1219, 0.8731, 0.4207], ["Ge", 0.3657, 0.6265, 0.4147], ["Ge", 0.6256, 0.3638, 0.4123], ["Ge", 0.8711, 0.1239, 0.4187], ["Ge", 0.6283, 0.8722, 0.4165], ["Ge", 0.8802, 0.6252, 0.4163], ["Ge", 0.0003, 0.2493, 0.3716], ["Ge", 0.248, 0.9997, 0.3718], ["Ge", 0.0023, 0.752, 0.3696], ["Ge", 0.2475, 0.4982, 0.3681], ["Ge", 0.4981, 0.2476, 0.3664], ["Ge", 0.7506, 0.9999, 0.3696], ["Ge", 0.4994, 0.7499, 0.3701], ["Ge", 0.7511, 0.5, 0.37], ["Ge", 0.125, 0.125, 0.3228], ["Ge", 0.375, 0.375, 0.3228], ["Ge", 0.125, 0.625, 0.3228], ["Ge", 0.375, 0.875, 0.3228], ["Ge", 0.625, 0.125, 0.3228], ["Ge", 0.875, 0.375, 0.3228], ["Ge", 0.625, 0.625, 0.3228], ["Ge", 0.875, 0.875, 0.3228], ["Ge", 0.0, 0.0, 0.2767], ["Ge", 0.25, 0.25, 0.2767], ["Ge", 0.0, 0.5, 0.2767], ["Ge", 0.25, 0.75, 0.2767], ["Ge", 0.5, 0.0, 0.2767], ["Ge", 0.75, 0.25, 0.2767], ["Ge", 0.5, 0.5, 0.2767], ["Ge", 0.75, 0.75, 0.2767], ["Ge", 0.125, 0.375, 0.2306], ["Ge", 0.375, 0.125, 0.2306], ["Ge", 0.125, 0.875, 0.2306], ["Ge", 0.375, 0.625, 0.2306], ["Ge", 0.625, 0.375, 0.2306], ["Ge", 0.875, 0.125, 0.2306], ["Ge", 0.625, 0.875, 0.2306], ["Ge", 0.875, 0.625, 0.2306], ["Ge", 0.0, 0.25, 0.1845], ["Ge", 0.25, 0.0, 0.1845], ["Ge", 0.0, 0.75, 0.1845], ["Ge", 0.25, 0.5, 0.1845], ["Ge", 0.5, 0.25, 0.1845], ["Ge", 0.75, 0.0, 0.1845], ["Ge", 0.5, 0.75, 0.1845], ["Ge", 0.75, 0.5, 0.1845], ["Ge", 0.125, 0.125, 0.1384], ["Ge", 0.375, 0.375, 0.1384], ["Ge", 0.125, 0.625, 0.1384], ["Ge", 0.375, 0.875, 0.1384], ["Ge", 0.625, 0.125, 0.1384], ["Ge", 0.875, 0.375, 0.1384], ["Ge", 0.625, 0.625, 0.1384], ["Ge", 0.875, 0.875, 0.1384], ["Ge", 0.9987, 0.9997, 0.091], ["Ge", 0.2495, 0.2496, 0.0909], ["Ge", 0.994, 0.5062, 0.0914], ["Ge", 0.2505, 0.7468, 0.0916], ["Ge", 0.4998, 0.0037, 0.0907], ["Ge", 0.7546, 0.2436, 0.0933], ["Ge", 0.5005, 0.5019, 0.0929], ["Ge", 0.7539, 0.7515, 0.0877], ["Ge", 0.1161, 0.3747, 0.0481], ["Ge", 0.3725, 0.1245, 0.0423], ["Ge", 0.1274, 0.8743, 0.0455], ["Ge", 0.3743, 0.6185, 0.0448], ["Ge", 0.6329, 0.3785, 0.051], ["Ge", 0.8522, 0.0998, 0.0441], ["Ge", 0.6276, 0.884, 0.0424], ["Ge", 0.8815, 0.6312, 0.0369], ["Ge", 0.9735, 0.2464, 0.0094], ["Ge", 0.2718, 0.9698, 0.9969], ["Ge", 0.0356, 0.7444, 0.9903], ["Ge", 0.2242, 0.5139, 0.0011], ["Ge", 0.5157, 0.2535, 0.006], ["Ge", 0.7063, 0.0127, 0.98], ["Ge", 0.484, 0.7667, 0.0042], ["Ge", 0.773, 0.4672, 0.0001], ["O", 0.2647, 0.7243, 0.6095], ["O", 0.3448, 0.8606, 0.8837], ["Lu", 0.5488, 0.4127, 0.8041], ["Lu", 0.847, 0.2432, 0.8338], ["O", 0.3681, 0.1336, 0.9108], ["O", 0.0369, 0.05, 0.5114], ["O", 0.6143, 0.1131, 0.4845], ["O", 0.2325, 0.4691, 0.58], ["Lu", 0.1339, 0.8668, 0.626], ["O", 0.4389, 0.5392, 0.9114], ["O", 0.9874, 0.3467, 0.7881], ["Nb", 0.5883, 0.6204, 0.9074], ["O", 0.5008, 0.2905, 0.8612], ["O", 0.2537, 0.4992, 0.6718], ["O", 0.4641, 0.6634, 0.6565], ["O", 0.0519, 0.8026, 0.8098], ["O", 0.4411, 0.2562, 0.773], ["O", 0.7675, 0.7976, 0.6151], ["O", 0.9576, 0.5424, 0.9364], ["O", 0.6947, 0.2759, 0.7935], ["Lu", 0.0717, 0.4839, 0.8319], ["O", 0.0089, 0.4338, 0.6977], ["Lu", 0.8877, 0.6456, 0.6168], ["O", 0.3663, 0.5029, 0.8298], ["Lu", 0.8207, 0.5123, 0.7181], ["O", 0.4425, 0.4897, 0.7481], ["O", 0.8327, 0.0061, 0.9434], ["O", 0.7457, 0.2747, 0.5172], ["O", 0.6641, 0.51, 0.8585], ["O", 0.981, 0.1949, 0.6956], ["O", 0.0346, 0.2001, 0.9574], ["O", 0.7622, 0.0676, 0.6862], ["Nb", 0.2958, 0.6556, 0.6671], ["Lu", 0.0299, 0.7231, 0.7444], ["O", 0.5638, 0.7009, 0.9614], ["O", 0.6208, 0.9694, 0.84], ["O", 0.7423, 0.28, 0.607], ["O", 0.8849, 0.6275, 0.767], ["O", 0.8459, 0.8707, 0.8561], ["O", 0.639, 0.8261, 0.693], ["O", 0.131, 0.0693, 0.7686], ["O", 0.4132, 0.9448, 0.4926], ["O", 0.1667, 0.3632, 0.8733], ["O", 0.9054, 0.6878, 0.6836], ["Lu", 0.3769, 0.3414, 0.5773], ["Lu", 0.3536, 0.3711, 0.897], ["O", 0.2475, 0.2395, 0.5192], ["O", 0.2419, 0.9834, 0.5808], ["Lu", 0.0181, 0.0265, 0.9257], ["O", 0.3696, 0.0524, 0.8284], ["O", 0.5289, 0.7222, 0.8683], ["Lu", 0.7759, 0.8885, 0.5555], ["O", 0.9991, 0.2486, 0.5919], ["Nb", 0.7506, 0.9919, 0.8798], ["Lu", 0.9994, 0.9807, 0.8074], ["Lu", 0.346, 0.0896, 0.6329], ["O", 0.9086, 0.0821, 0.8659], ["Lu", 0.3953, 0.8782, 0.5542], ["O", 0.1189, 0.6152, 0.4858], ["O", 0.9512, 0.8969, 0.7368], ["Lu", 0.5766, 0.7968, 0.6273], ["O", 0.4262, 0.9488, 0.7551], ["Lu", 0.1534, 0.6277, 0.5604], ["O", 0.7677, 0.32, 0.7085], ["O", 0.3582, 0.6871, 0.7278], ["O", 0.3344, 0.7264, 0.8105], ["O", 0.3798, 0.8648, 0.9802], ["Lu", 0.0024, 0.7452, 0.8724], ["Lu", 0.3165, 0.1027, 0.7596], ["Nb", 0.8323, 0.5208, 0.9002], ["Lu", 0.8703, 0.1451, 0.6305], ["O", 0.5987, 0.7458, 0.7805], ["O", 0.625, 0.9865, 0.9278], ["Lu", 0.535, 0.9886, 0.7037], ["O", 0.6879, 0.5565, 0.6727], ["O", 0.4642, 0.3614, 0.6452], ["Lu", 0.4793, 0.8562, 0.8129], ["Lu", 0.5508, 0.1747, 0.9157], ["O", 0.5331, 0.4611, 0.5673], ["Lu", 0.3892, 0.3357, 0.707], ["O", 0.5209, 0.7102, 0.5654], ["O", 0.9517, 0.4405, 0.5039], ["O", 0.9121, 0.5917, 0.8493], ["O", 0.4652, 0.1726, 0.5811], ["O", 0.9112, 0.3751, 0.8787], ["O", 0.3936, 0.3852, 0.4841], ["Lu", 0.0611, 0.0262, 0.7059], ["Nb", 0.7608, 0.1745, 0.7359], ["O", 0.7099, 0.4846, 0.9469], ["Lu", 0.6359, 0.1373, 0.5591], ["O", 0.9679, 0.9675, 0.646], ["O", 0.2747, 0.7487, 0.5203], ["Lu", 0.1374, 0.1383, 0.5592], ["O", 0.7574, 0.675, 0.9018], ["O", 0.1574, 0.5583, 0.7731], ["O", 0.1546, 0.6447, 0.9806], ["O", 0.5777, 0.5598, 0.4855], ["O", 0.2093, 0.2875, 0.7275], ["O", 0.6732, 0.5257, 0.7646], ["Nb", 0.3193, 0.5889, 0.7774], ["Lu", 0.7408, 0.65, 0.8104], ["Nb", 0.6139, 0.5914, 0.5438], ["O", 0.2338, 0.4281, 0.9534], ["O", 0.0218, 0.7463, 0.5868], ["O", 0.6332, 0.159, 0.982], ["O", 0.7013, 0.1599, 0.871], ["O", 0.21, 0.9988, 0.6707], ["O", 0.8024, 0.058, 0.577], ["Lu", 0.6318, 0.4203, 0.6293], ["O", 0.7322, 0.718, 0.5159], ["Lu", 0.5561, 0.1469, 0.8142], ["O", 0.1265, 0.0054, 0.8667], ["Nb", 0.2893, 0.0112, 0.8815], ["O", 0.9919, 0.4978, 0.5973], ["Lu", 0.828, 0.8656, 0.6818], ["Nb", 0.0484, 0.3103, 0.7324], ["Lu", 0.0605, 0.3747, 0.9287], ["O", 0.4744, 0.3128, 0.9555], ["O", 0.864, 0.8853, 0.4857], ["O", 0.2367, 0.24, 0.6126], ["O", 0.5977, 0.9372, 0.5608], ["Lu", 0.5631, 0.6482, 0.7208], ["O", 0.2024, 0.0001, 0.947], ["O", 0.7488, 0.536, 0.578], ["Lu", 0.3252, 0.6684, 0.8767], ["O", 0.4639, 0.9383, 0.6378], ["O", 0.6244, 0.0918, 0.7519], ["O", 0.8808, 0.3579, 0.9845], ["Lu", 0.8734, 0.3742, 0.5608], ["O", 0.147, 0.6245, 0.8714], ["O", 0.1588, 0.746, 0.6856], ["O", 0.0153, 0.8218, 0.9403], ["O", 0.4095, 0.1423, 0.6962], ["Lu", 0.1231, 0.3903, 0.6271], ["O", 0.8772, 0.1263, 0.7761]]}, "definitions": "The barrier for holes is the channel's valence edge less the insulator's, and that for electrons is the insulator's conduction edge less the channel's. By our own rule, the glass's valence edge passes over one filled level for every 20 anions, which in oxides usually puts it 0.2 to 0.7 eV under the highest, and with nitrogen can put it further. Its conduction edge passes over up to as many empty levels that are spread over fewer than ten atoms.", "run_times": ["r²SCAN and HSE06 on the channel's crystal in our DFT code (8 atoms): 44 s on 16 vCPUs (Intel Xeon).", "melt, quench and vibrations of the glass with PET-MAD, 6 runs (97 atoms): 1,329 to 2,010 s each on 4 vCPUs (AMD EPYC).", "r²SCAN relaxation of the glass in our DFT code, 6 runs (97 atoms): 273 to 739 s each on 16 vCPUs (AMD EPYC, Intel Xeon).", "levels of the glass in our DFT code, once with HSE06 and twice with dielectric-dependent PBE0, 6 runs (97 atoms): 426 to 584 s each on 16 vCPUs (AMD EPYC).", "melt and quench of the insulator on the channel with PET-MAD, 10 runs (223 atoms): 805 to 1,343 s each on 16 vCPUs (AMD EPYC).", "r²SCAN relaxation of the stack in our DFT code, 10 runs (223 atoms): 290 to 1,393 s each on 16 vCPUs (AMD EPYC, Intel Xeon)."]}